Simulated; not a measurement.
{"formula": "KBa2P5", "space_group": "Cmc2_1", "property": "relaxed structure and formation energy", "method": {"name": "r²SCAN+rVV10", "program": "dft"}, "notes": ["A learned potential took the relaxation's first steps, and DFT finished it. No distortion of lower symmetry was looked for, except any that an order of spins or orbitals brings, so the crystal may be unstable against one.", "The hull is built from a list of measured and predicted phases of these elements, in the same method. Most of those were relaxed by a learned potential and then loosely by DFT, which in a few left the potential's cell as it was.", "A label such as Ba1 counts that element's sites, in the structure's order.", "The formation energy is relative to bcc K, bcc Ba and black P (measured enthalpies usually start from red P or else from white P, which lies higher).", "Our list of phases has no other structure of this formula, so none was compared."], "caution": "Some of these results are doubtful; see the notes after them.", "values": {"formation_energy_eV_per_atom": -0.904, "energy_above_hull_meV_per_atom": 7, "cohesive_energy_eV_per_atom": 3.79, "band_gap_eV": 0.7, "gap_is_direct": false, "least_direct_gap_eV": 0.97, "density_g_per_cm3": 3.61, "volume_Å3_per_atom": 26.95, "magnetic_order": "none", "dimensions_of_bonding": 3, "is_polar": true, "nearest_neighbours_Å": {"P–P": 2.21, "Ba–P": 3.22, "K–P": 3.37}, "neighbours": {"K": "9 P at 3.37 to 3.66 Å [1 more P at 4.28 Å]", "Ba1": "8 P at 3.22 to 3.32 Å [2 more P at 3.90 Å]", "Ba2": "9 P at 3.23 to 3.50 Å [2 more P at 4.04 Å]", "P1": "2 P at 2.21 Å (110° apart), 3 Ba (1 at 3.26, 1 at 3.32 and 1 at 3.50 Å) and 1 K at 3.66 Å", "P2": "2 P at 2.24 and 2.29 Å (109° apart), 4 Ba (1 at 3.27, 2 at 3.28 and 1 at 3.29 Å) and 2 K at 3.37 and 3.63 Å", "P3": "2 P at 2.21 and 2.24 Å (114° apart), 3 Ba (1 at 3.22, 1 at 3.23 and 1 at 3.27 Å) and 2 K at 3.43 and 3.62 Å"}, "lowest_mixture_of_other_formulas": [{"formula": "BaP2", "space_group": "P2_1/c", "share_of_atoms": 0.469, "formation_energy_eV_per_atom": -1.016, "structure_is_from": "the Materials Project"}, {"formula": "K2P3", "space_group": "Fddd", "share_of_atoms": 0.312, "formation_energy_eV_per_atom": -0.56, "structure_is_from": "the Materials Project"}, {"formula": "Ba3P4", "space_group": "Fdd2", "share_of_atoms": 0.219, "formation_energy_eV_per_atom": -1.186, "structure_is_from": "the Materials Project"}], "energy_above_that_mixture_meV_per_atom": 7}, "structure": {"cell": {"a": 7.384, "b": 10.249, "c": 11.395}, "sites": [["K", "4a", 0, 0.2434, 0], ["Ba", "4a", 0, 0.1409, 0.3757], ["Ba", "4a", 0, 0.4077, 0.6677], ["P", "4a", 0, 0.0667, 0.6593], ["P", "8b", 0.1548, 0.4395, 0.3992], ["P", "8b", 0.2448, 0.1576, 0.7356]], "relaxed_in": "r²SCAN+rVV10", "before_relaxation": {"source": "a guess, made by putting other elements into another crystal's structure, and relaxing or resizing it with learned potentials", "space_group": "Cmc2_1", "cell": {"a": 7.41, "b": 10.368, "c": 11.49}, "sites": [["K", "4a", 0, 0.2461, 0], ["Ba", "4a", 0, 0.1366, 0.3766], ["Ba", "4a", 0, 0.406, 0.6681], ["P", "4a", 0, 0.0721, 0.6647], ["P", "8b", 0.1529, 0.4373, 0.3977], ["P", "8b", 0.2494, 0.1592, 0.7345]]}}, "notes_on_the_results": {"notes": ["Through its 8 P, Ba1 shares faces with 2 Ba, edges with 2 Ba, and corners with 9 Ba. Through its 9 P, Ba2 shares faces with 2 Ba, edges with 4 Ba, and corners with 7 Ba. That count leaves out K.", "The relaxed crystal is itself among the listed phases, one built by analogy with a form of KBa₂As₅.", "No moments survive from a start with parallel spins.", "The band gap is indirect, from Γ to a point near k = (0.63, 0, 0). The least direct gap lies at Γ. Here k is in the reciprocal axes of the conventional cell.", "At its size, the gap in r²SCAN+rVV10 is typically 20 to 40% too narrow, by our tests, and can be under half the real one."], "on_the_method": {"known_error": "On compounds with a large volume per atom in our tests, it missed measured formation enthalpies by 0.06 eV per atom and volumes by 1.7% on average. Its competing phases and elements may have used any of our builds. Put on one zero, their energies agreed within 0.13 meV per atom in nine of ten, but about one magnetic run in fifty ended in another state."}}, "run_times": {"relaxation_and_ground_state": ["The learned potential PET-MAD, first guess at the structure, which DFT may not use (16 atoms): 18 s on 4 vCPUs (AMD EPYC).", "r²SCAN+rVV10 single point (16 atoms, 18 k-points, spin-polarised): 12 s on 4 vCPUs (AMD EPYC).", "r²SCAN+rVV10 single point (16 atoms, 108 k-points): 11 s on 16 vCPUs (Intel Xeon).", "r²SCAN+rVV10 relaxation (16 atoms, 48 k-points, 7 steps): 16 s on 16 vCPUs (Intel Xeon).", "r²SCAN+rVV10 single point with band energies, 2 runs (16 atoms, 48 k-points): 13 s (bands at 12 k-points) and 19 s (bands at 71 k-points) on 16 vCPUs (Intel Xeon).", "Together these used 18 vCPU-minutes."]}}